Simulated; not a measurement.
{"formula": "CsCoPuSe3", "space_group": "Cmcm", "property": "Bader charges", "method": {"name": "r²SCAN+rVV10, with Bader's analysis of the density", "program": "our DFT code", "known_error": "In our tests on over 100 crystals, our DFT code's and VASP's mean charges of an element differed by 0.01 e in the median, and by about 0.3 e at most, in perchlorates, where our DFT code's match a calculation with all the electrons."}, "notes": ["A Bader charge is not an oxidation state: in a salt it's usually smaller, and in an alloy it also counts how the atoms share the space.", "Our own script averages the atoms' charges, and gives any maximum of the density on a bond between two like atoms of a non-metal or metalloid to those atoms.", "Electrons between the atoms, as in an electride, count as an atom's unless the density has a maximum there.", "The values leave out spin–orbit coupling.", "The remaining notes are on the crystal's structure and ground state.", "A partly filled 5f shell has several states in r²SCAN, and a calculation can end in one that is up to 0.1 eV per atom above the lowest, with another gap and another ranking of the magnetic orders.", "r²SCAN puts the filled 5f levels of plutonium too high and the empty ones too low, which can close a gap.", "Without a U, r²SCAN+rVV10 can turn an insulating sulfide or selenide with moments into a metal, as r²SCAN did GaV₄S₈ in our tests, though most such metals had no gap in HSE06 either.", "r²SCAN+rVV10 can give a metal moments that are too large, or that the real one lacks, and can choose the wrong order."], "caution": "The crystal's structure or ground state is in some doubt; see the notes after the results.", "structure": {"cell": {"a": 4.166, "b": 15.722, "c": 10.888}, "sites": [["Cs", "4c", 0, 0.2613, 0.25], ["Co", "4c", 0, 0.5357, 0.25], ["Pu", "4a", 0, 0, 0], ["Se", "4c", 0, 0.9463, 0.25], ["Se", "8f", 0, 0.3814, 0.564]], "relaxed_in": "r²SCAN+rVV10", "starting_structure": "a calculated one from the Alexandria database"}, "values": {"mean_charges_e": {"Cs": 0.8, "Co": 0.67, "Pu": 1.73, "Se": -1.07}, "mean_basin_volumes_Å3": {"Cs": 37.5, "Co": 14.3, "Pu": 20.4, "Se": 35.3}}, "ground_state": {"method": "r²SCAN+rVV10", "program": "our DFT code", "energy_above_hull_meV_per_atom": 0, "magnetic_order": "antiferromagnetic", "kind_of_order_is_decided_in_this_method": false}, "notes_on_the_results": {"notes": ["The remaining notes are on the crystal's structure and ground state.", "The ground state's moments on plutonium are the spins alone, without the orbital moments that spin–orbit coupling brings. The real moments on plutonium, and their order, may be quite different, or they may vanish.", "The magnetic order is undecided, since the lowest states are too close to rank with confidence.", "Spin–orbit coupling takes the ground state's density of states at the Fermi level from 0.13 to 0.27 per eV per atom."]}, "run_times": {"this_property": ["Our DFT code, r²SCAN+rVV10 single point with Bader charges, with its SCF unconverged (24 atoms, 144 k-points, spin-polarised): 20 min on 16 vCPUs (Intel Xeon).", "Our DFT code, r²SCAN+rVV10 single point with Bader charges (24 atoms, 144 k-points, spin-polarised): 23 min on 32 vCPUs (Intel Xeon).", "Together these used 18 vCPU-hours."]}}